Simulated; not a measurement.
{"formula": "Ga3O3(AsO4)", "space_group": "R3m", "property": "elastic stiffness", "method": {"name": "r²SCAN, from the stresses under strains of about 1% with the atoms relaxed, at 0 K", "program": "dft", "known_error": "In our tests of r²SCAN on semiconductors and insulators without moments, the bulk modulus was typically 6% from the measured one (167 crystals), and the shear modulus 4%, mostly too high (57)."}, "notes": ["The constants are the independent ones, in Voigt's notation, with x along a and y in the plane of a and b.", "The first three moduli are a polycrystal's, as Hill's means of Reuss's and Voigt's bounds, and they give the sound speeds and the Debye temperature. The hydrostatic bulk modulus is a single crystal's, in the limit of zero pressure. The minimum conductivity is Cahill's estimate of what vibrations alone would carry in the same solid fully disordered, at high temperature, and isn't the crystal's.", "An elastically stable crystal can still have unstable vibrations.", "The remaining notes are on the crystal's structure and ground state.", "The gap in r²SCAN is typically 20 to 30% too narrow, by our tests."], "values": {"bulk_modulus_GPa": 160, "shear_modulus_GPa": 66.2, "young_modulus_GPa": 175, "poisson_ratio": 0.32, "elastically_stable": true, "elastic_constants_GPa": {"C11": 234, "C12": 105, "C13": 126, "C33": 271, "C44": 70.5, "C14": -4.8}, "density_g_per_cm3": 5.18, "hydrostatic_bulk_modulus_GPa": 159, "bulk_modulus_bounds_GPa": [159, 161], "shear_modulus_bounds_GPa": [65.9, 66.5], "universal_anisotropy_index": 0.06, "bulk_over_shear_modulus": 2.42, "young_moduli_along_x_y_z_GPa": [162, 162, 177], "linear_compressibilities_along_x_y_z_per_TPa": [2.42, 2.42, 1.44], "longitudinal_sound_speed_km_per_s": 6.93, "transverse_sound_speed_km_per_s": 3.58, "mean_sound_speed_km_per_s": 4.0, "debye_temperature_K": 527, "minimum_lattice_thermal_conductivity_W_per_m_K": 1.5}, "structure": {"cell": {"a": 8.02, "c": 6.842}, "sites": [["Ga", "9b", 0.1281, 0.8719, 0], ["As", "3a", 0, 0, 0.5887], ["O", "3a", 0, 0, 0.8407], ["O", "9b", 0.2064, 0.7936, 0.7751], ["O", "9b", 0.2168, 0.7832, 0.2048]], "relaxed_in": "r²SCAN", "starting_structure": "a calculated one, made by putting other elements into a structure from the Materials Project or the Crystallography Open Database and relaxing it with the learned potential PET-OMat"}, "ground_state": {"method": "r²SCAN", "program": "dft", "energy_above_hull_meV_per_atom": 16, "magnetic_order": "none"}, "run_times": {"this_property": ["r²SCAN relaxation in a fixed cell for the elastic constants, 4 runs (11 atoms, 175 k-points, 5 steps): 8 to 17 s each on 16 vCPUs (AMD EPYC), summing to 51 s."]}}